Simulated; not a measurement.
{"material": "amorphous Ge₃₀Te₂₆S₂₄Se₂₀", "nominal_atomic_percent": {"Ge": 30.0, "S": 24.0, "Se": 20.0, "Te": 26.0}, "how_its_cells_were_made": "A learned potential (a NEP) cooled 6 melts of about 100 atoms (starting temperature 1200 K) at 0.7 K/ps, under 0.3 GPa, and another, PET-MAD, annealed them. VASP, in r²SCAN+rVV10 without spin, then relaxed each glass's atoms and volume at 0 K. The melts were cooled under a load, which was chosen to bring six trial glasses near their measured densities. So fast a quench leaves more disorder than a real glass has, and the composition may really crystallise or unmix.", "cells": 6, "density": {"method": "The volume that VASP's r²SCAN+rVV10 gave after the learned potential's quench.", "known_error": "It was about 4% under the measured density in 32 chalcogenide glasses and films.", "g_per_cm3": 4.22}, "thermal_conductivity": {"method": "Calculated by the harmonic theory of Allen and Feldman, in r²SCAN+rVV10 without spin, by our plane-wave PAW DFT code. That relaxed each cell's atoms again at its volume, to 0.003 eV/Å, and found its force constants by perturbation theory, at 300 eV and Γ. They were interpolated to 4×4×4 wavevectors, with the long-ranged forces of the Born charges. A mode's diffusivity sums its couplings to the others by the heat flux, and we gave that sum's delta function a Gaussian's standard deviation of 0.43 to 0.44 meV, which is four spacings of the lower half of the modes. The modes have Bose–Einstein statistics, and the structure is frozen at every temperature. Anharmonicity, the long free paths of sound waves, any electrons' heat and a film's interfaces are left out.", "known_error": "It usually reads low, and it failed its check on changes. For about 35 chalcogenide glasses and films at room temperature, it gave a median of about 0.75 of the measured value, and 0.6 to 1.15 for eight in ten. Most bulk selenides read about 0.7, as did Ge₂Sb₂Te₅, the best-measured film, while one laboratory's films and two Te-rich glasses mostly read high. It followed the changes among bulk Ge–Ga–Se glasses, but among like tellurides it did worse than assuming none. Other temperatures are unchecked, and many such glasses soften or crystallise below 600 K.", "numerical_tests": "In tests on about ten chalcogenide cells, another k-point moved the value at 300 K by up to 4%, and the recommended 500 eV by about 1% at most. Leaving out the Born charges' forces lowered it by 2 to 6%. VASP's force constants, with our own sum, gave 7% more in one cell. Twice the atoms moved GeSe₂'s by −1 ± 3%.", "cautions": ["Some of these results are doubtful; see the notes after them."], "at_300_k_w_per_m_k": 0.142, "its_standard_error_over_the_cells": 0.005, "by_cell_at_300_k_w_per_m_k": {"1": 0.128, "2": 0.132, "3": 0.145, "4": 0.161, "5": 0.144, "6": 0.14}, "thermal_diffusivity_at_300_k_mm2_per_s": 0.113, "by_temperature_w_per_m_k": {"100 K": 0.127, "150 K": 0.135, "200 K": 0.138, "250 K": 0.14, "300 K": 0.142, "400 K": 0.143, "500 K": 0.143, "600 K": 0.144}, "notes_on_the_results": {"cautions": ["In cell 6, some interpolated modes away from Γ are imaginary, and are left out."]}}, "minimum_thermal_conductivity": {"method": "Cahill and Pohl's formula, for comparison, with the speeds of sound from Voigt's averages of VASP's r²SCAN+rVV10 elastic constants. For those a learned potential proposed how the ions follow a strain.", "known_error": "It reads high. For about 35 chalcogenides, the value at 300 K was a median 1.3 times the measured one, and 1.1 to 2.1 for eight in ten. Such cells' Young's moduli average about 14% under the measured ones, so the speeds are probably a little low.", "longitudinal_and_transverse_speeds_km_per_s": [2.36, 1.32], "at_300_k_w_per_m_k": 0.28, "at_high_temperature_w_per_m_k": 0.28}, "thermodynamics": {"method": "Our harmonic sums over the same r²SCAN+rVV10 modes of our DFT code, at constant volume.", "known_error": "They weren't checked against measurements. They leave out anharmonicity, expansion, the glass transition and the configurational entropy.", "heat_capacity_j_per_g_k": {"100 K": 0.207, "150 K": 0.251, "200 K": 0.274, "250 K": 0.288, "300 K": 0.296, "400 K": 0.305, "500 K": 0.309, "600 K": 0.312}, "vibrational_entropy_at_300_k_j_per_k_and_mole_of_atoms": 39.1, "zero_point_energy_mev_per_atom": 30.4}, "vibrations": {"method": "Our sums over the same harmonic r²SCAN+rVV10 modes and Allen–Feldman diffusivities of our DFT code, with the cells pooled. A participation ratio is 1 where all atoms share a mode's energy equally.", "known_error": "They weren't checked against measurements. In four cells of various glasses, VASP's wavenumbers agreed within about 5 cm⁻¹ (root mean square). So small a cell describes the lowest band poorly, and overstates a localised mode's participation ratio.", "columns": ["per cent of the modes", "their mean diffusivity in mm²/s", "per cent of the conductivity at 300 K", "their mean participation ratio at Γ", "per cent of the infrared intensity at Γ, by the Born charges of every cell"], "by_wavenumber_per_cm": {"0 to 50": [14.9, 0.308, 43.4, 0.35, 1.4], "50 to 100": [24.6, 0.16, 37.0, 0.39, 5.0], "100 to 150": [15.1, 0.076, 10.6, 0.27, 6.4], "150 to 200": [11.8, 0.033, 3.5, 0.16, 7.7], "200 to 250": [10.2, 0.021, 1.8, 0.1, 15.7], "250 to 300": [7.3, 0.019, 1.1, 0.08, 13.9], "300 to 350": [5.1, 0.014, 0.6, 0.05, 15.3], "350 to 400": [9.0, 0.028, 1.8, 0.08, 30.5], "400 to 450": [2.0, 0.009, 0.1, 0.04, 4.2]}}, "dielectric_response": {"method": "Perturbation theory in r²SCAN+rVV10 by our DFT code, on one shifted k-point, with the ions' part from the harmonic modes at Γ. One soft mode can dominate that part in a cell, so these are medians over every cell.", "known_error": "These weren't checked against measurements, and defect levels in a quenched cell's gap can inflate them. In 99 chalcogenide cells the electronic constant was a median 6% above that of a method in VASP, and the static one 9%. In cells 1, 2, 3 and 4, the program warned that the k-points may be too few for this response.", "electronic_dielectric_constant": 7.9, "static_dielectric_constant": 12.3, "mean_born_charges_e": {"Ge": 2.43, "S": -1.67, "Se": -1.35, "Te": -0.25}}, "run_times": ["r²SCAN+rVV10 relaxation, perturbation theory with a field and Allen–Feldman sums in our DFT code, 6 runs (100 atoms): 836 to 1,028 s each on 16 vCPUs (AMD EPYC)."]}